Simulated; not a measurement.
{"formula": "IrPt2Sb6", "space_group": "P-31m", "property": "orbital make-up of the electronic states", "method": {"name": "r²SCAN, with Löwdin's projections of the states", "program": "our DFT code", "known_error": "In our tests on 61 crystals, our DFT code and VASP agreed within 0.05 eV on a centre and 1 point on a share nine times in ten, but another choice of orbitals often changes a share by 10 to 60% of itself, and typically moves a centre by 0.1 eV, or by 0.3 for an early metal's d and 0.7 for a metal's p."}, "notes": ["Our DFT code projects the states on free atoms' orbitals, made orthogonal by Löwdin's method, and our own script averages over energy, so counts and shares are approximate.", "A shell's centre is the mean energy of the middle 80% of its filled states, over all its element's atoms, and its marks are the means around their 10% and 90% points. Its count includes its share of the bonds, so a formally empty shell has one too.", "Energies are from the Fermi level, and states are counted down to −12 eV, or −17 for Sb 5s and Sb 5p. A shell may have gaps between its marks, so its centre is a mean and needn't be a level. Weight in a distant band can pull a mark far out, and the centre too.", "Densities of states are of both spins, and are converged to about 5%, except beside narrow peaks and in dips. Those at the Fermi level are averaged over about 0.1 eV, so beside a steep edge they take in its tail.", "The rest of the states lies in shells that aren't named, such as most elements' outer s, or in no orbital, as between the atoms. Most metals' empty p shells aren't projected on, so their neighbours' counts and shares take in part of that weight.", "These states are calculated without spin–orbit coupling, which would split Ir 5d, Pt 5d and Sb 5p."], "structure": {"cell": {"a": 6.84, "c": 5.234}, "sites": [["Ir", "1a", 0, 0, 0], ["Pt", "2d", "1/3", "2/3", 0.5], ["Sb", "6k", 0.3525, 0, 0.2222]], "relaxed_in": "r²SCAN", "starting_structure": "a calculated one from the Alexandria database"}, "values": {"filled_shells": {"Ir 5d": {"electrons_per_atom": 8.2, "centre_eV": -2.85, "lower_mark_eV": -5.3, "upper_mark_eV": -1.2}, "Pt 5d": {"electrons_per_atom": 9.0, "centre_eV": -4.09, "lower_mark_eV": -6.0, "upper_mark_eV": -2.4}, "Sb 5s": {"electrons_per_atom": 1.7, "centre_eV": -9.43, "lower_mark_eV": -11.5, "upper_mark_eV": -4.0}, "Sb 5p": {"electrons_per_atom": 3.2, "centre_eV": -3.33, "lower_mark_eV": -7.0, "upper_mark_eV": -0.6}}, "states_at_the_fermi_level_per_eV_per_atom": 0.32, "mean_states_per_eV_per_atom_in_ranges_from_the_fermi_level": {"−1.5 to 0 eV": 0.51, "−0.3 to 0 eV": 0.45, "0 to 0.3 eV": 0.23, "0 to 1.5 eV": 0.26}, "shares_at_the_fermi_level_percent": {"Sb 5p": 76, "Ir 5d": 8, "Pt 5d": 6, "Sb 5s": 3, "the rest": 6}, "states_at_the_fermi_level_per_eV_per_atom_of_its_element": {"Ir 5d": 0.25, "Pt 5d": 0.09, "Sb 5s": 0.016, "Sb 5p": 0.37}}, "ground_state": {"method": "r²SCAN", "program": "our DFT code", "energy_above_hull_meV_per_atom": 108, "magnetic_order": "none"}, "notes_on_the_results": {"notes": ["Within 1.5 eV of the Fermi level the density of states, per eV and atom and averaged over about 0.1 eV, is highest (0.61) at −0.75 eV. Within 1.5 eV of the Fermi level it is lowest (0.13) at +0.70 eV."]}, "run_times": {"this_property": ["Our DFT code, r²SCAN single point with density of states (9 atoms, 252 k-points, 1,573-point k-mesh for the density of states): 11 s on 16 vCPUs (AMD EPYC)."]}}